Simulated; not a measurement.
{"material": "Ce(001) on SiC(110) (zinc blende structure)", "family": "metal films on ceramics with which they would react", "design": {"metal": "Ce(001)", "substrate": "SiC(110)"}, "interface": "Ce(001) on SiC(110) (zinc blende structure)", "metal_structure": "fcc", "model": "A clean film on a clean face, at 0 K. It is strained to a common cell with at least six of its atoms to a layer, and never to a smaller one or a multiple of that, even where the two lattices match, so it usually meets the face at many different sites. The work of adhesion is the work to part them, or twice the metal's surface energy if that is less. The contact angle follows from it by the Young–Dupré equation.", "method": "r²SCAN+rVV10 with PAW at 450 eV, in the DFT code. The learned potential PET-MAD searched for the face's reconstruction and the film's placing, and DFT relaxed the lowest that it found, with the ceramic's lower half held and the film's outer layers rigid. There is no dipole correction. Each material's crystal and surface energy, and an insulator's band edges, were calculated once beforehand, and aren't among this design's timed runs.", "check_against_measurements": {"summary": "This method failed its check. On 45 pairs that would react, changes in the work of adhesion were 1.3 J/m² from those of liquid drops, mostly read at second hand, where 0.45 was allowed and predicting none gives 0.94. Under half of the large changes had the right sign. The drops' works were divided by 0.78, for temperature. A real drop lies on the products of its reaction, while this film lies on the unreacted crystal. The angle was not scored, and the height and any barrier are unchecked.", "properties": {}}, "warnings": ["A barrier below about 1 eV may be no barrier at all, since r²SCAN's Fermi level stops near its own conduction edge, which lies up to 0.8 eV below HSE06's."], "caution": "Some of these results are doubtful; see the notes after them.", "work_of_adhesion_J_per_m2": 2.92, "work_to_part_J_per_m2": 3.31, "work_to_part_before_sides_relax_J_per_m2": 4.29, "work_to_part_by_PET_MAD_J_per_m2": 2.89, "given_back_as_sides_relax_J_per_m2": {"film": 0.32, "ceramic": 0.65}, "contact_angle_degrees": 0, "metal_surface_energy_J_per_m2": 1.46, "ceramic_surface_energy_mean_of_both_faces_J_per_m2": 3.4, "first_layer_above_highest_ceramic_atom_angstrom": 2.07, "first_layer_to_nearest_ceramic_atom": {"Ce–C": {"least_angstrom": 2.3, "mean_angstrom": 2.53, "film_atoms": 6, "film_atoms_near_the_least": 5, "near_means_within_angstrom": 0.35}, "Ce–Si": {"least_angstrom": 2.85, "mean_angstrom": 2.99, "film_atoms": 6, "film_atoms_near_the_least": 5, "near_means_within_angstrom": 0.35}}, "in_the_top_angstrom_of_a_cell_of_the_bare_face": "1 C and 1 Si", "area_angstrom2": 67.0, "film_principal_strains": [0.0529, -0.0073], "angle_as_laid_between_film_shortest_in_plane_bond_and_face_shortest_repeat_degrees": 25.2, "k_mesh": [4, 3, 1], "electron_barrier_with_HSE06_edges_eV": 0.7, "ceramic_HSE06_gap_on_its_mesh_eV": 2.22, "barrier_range_over_the_middle_atoms_eV": 0.25, "barrier_definition": "The bulk's HSE06 conduction edge, lined up on the electrostatic potential at the slab's middle atoms, less the slab's r²SCAN+rVV10 Fermi level. The range is the span of those atoms' line-ups. That span is between single sites of a thin, relaxed slab, and isn't the mean's error. In 173 test designs the innermost atoms alone moved the mean by at most about 0.25 eV.", "bulk_HSE06_and_r2SCAN_edges_seconds_on_16_CPUs": 9, "structure_relaxed_by_PET_MAD": {"cell_angstrom": [[-6.154, 4.352, 0.0], [-3.077, -8.703, 0.0], [0.0, 0.0, 27.921]], "elements": ["C", "C", "C", "C", "C", "Si", "Si", "Si", "Si", "Si", "C", "C", "C", "C", "C", "Si", "Si", "Si", "Si", "Si", "C", "C", "C", "C", "C", "Si", "Si", "Si", "Si", "Si", "C", "C", "C", "C", "C", "Si", "Si", "Si", "Si", "Si", "C", "C", "C", "C", "C", "Si", "Si", "Si", "Si", "Si", "C", "C", "C", "C", "C", "Si", "Si", "Si", "Si", "Si", "Ce", "Ce", "Ce", "Ce", "Ce", "Ce", "Ce", "Ce", "Ce", "Ce", "Ce", "Ce", "Ce", "Ce", "Ce", "Ce", "Ce", "Ce", "Ce", "Ce", "Ce", "Ce", "Ce", "Ce"], "positions_angstrom": [[-4.609, -1.049, 5.5], [-7.686, -5.4, 5.5], [-1.532, -1.049, 5.5], [-4.609, -5.4, 5.5], [-7.686, -1.049, 5.5], [-6.147, -4.551, 5.724], [-6.147, -0.199, 5.724], [-3.07, -4.551, 5.724], [-3.07, -0.199, 5.724], [-6.147, 4.153, 5.724], [-6.15, -3.229, 7.006], [-6.15, 1.123, 7.006], [-3.073, -3.229, 7.006], [-3.073, 1.123, 7.006], [-3.073, -7.581, 7.006], [-4.612, -2.166, 6.974], [-4.612, 2.186, 6.974], [-1.535, -2.166, 6.974], [-4.612, -6.517, 6.974], [-7.689, -2.166, 6.974], [-4.616, -1.088, 8.569], [-4.616, 3.264, 8.569], [-1.539, -1.088, 8.569], [-4.616, -5.44, 8.569], [-7.693, -1.088, 8.569], [-6.154, -4.352, 8.569], [-6.154, 0.0, 8.569], [-3.077, -4.352, 8.569], [-3.077, 0.0, 8.569], [0.0, 0.0, 8.569], [-6.156, -3.266, 10.116], [-6.155, 1.092, 10.086], [-3.079, -3.266, 10.114], [-3.076, 1.085, 10.127], [-3.078, -7.612, 10.095], [-4.615, -2.18, 10.099], [-4.61, 2.172, 10.097], [-1.542, -2.173, 10.098], [-4.616, -6.522, 10.112], [-7.695, -2.177, 10.099], [-4.622, -1.081, 11.631], [-7.689, -5.43, 11.633], [-1.535, -1.068, 11.628], [-4.616, -5.43, 11.666], [-7.701, -1.069, 11.634], [-6.153, -4.348, 11.692], [-6.156, -0.011, 11.614], [-3.083, -4.326, 11.693], [-3.081, 0.004, 11.705], [-3.072, -8.701, 11.632], [-6.166, -3.278, 13.218], [-6.154, 1.074, 13.076], [-3.075, -3.205, 13.217], [-3.097, 1.05, 13.285], [-3.063, -7.62, 13.126], [-4.642, -2.207, 13.141], [-4.636, 2.138, 13.124], [-1.5, -2.212, 13.119], [-4.606, -6.604, 13.151], [-7.696, -2.203, 13.132], [-6.216, -2.723, 15.654], [-9.385, -0.391, 15.227], [-9.101, -4.395, 15.226], [-6.16, -6.413, 15.64], [-12.161, -5.497, 15.406], [-5.957, 0.448, 15.308], [-4.541, -0.18, 17.613], [-8.96, 1.263, 17.392], [-7.397, -1.632, 17.883], [-5.768, -4.613, 17.677], [-10.393, -3.097, 17.589], [-8.969, -5.76, 17.685], [-5.127, -2.311, 20.111], [-9.743, -0.86, 20.111], [-8.204, -3.761, 20.111], [-6.666, -6.662, 20.111], [-11.282, -5.212, 20.111], [-6.666, 0.59, 20.111], [-4.358, -0.135, 22.421], [-8.974, 1.316, 22.421], [-7.435, -1.585, 22.421], [-5.897, -4.486, 22.421], [-10.512, -3.036, 22.421], [-8.974, -5.937, 22.421]]}, "structure_relaxed_by_DFT": {"cell_angstrom": [[-6.154, 4.352, 0.0], [-3.077, -8.703, 0.0], [0.0, 0.0, 27.921]], "elements": ["C", "C", "C", "C", "C", "Si", "Si", "Si", "Si", "Si", "C", "C", "C", "C", "C", "Si", "Si", "Si", "Si", "Si", "C", "C", "C", "C", "C", "Si", "Si", "Si", "Si", "Si", "C", "C", "C", "C", "C", "Si", "Si", "Si", "Si", "Si", "C", "C", "C", "C", "C", "Si", "Si", "Si", "Si", "Si", "C", "C", "C", "C", "C", "Si", "Si", "Si", "Si", "Si", "Ce", "Ce", "Ce", "Ce", "Ce", "Ce", "Ce", "Ce", "Ce", "Ce", "Ce", "Ce", "Ce", "Ce", "Ce", "Ce", "Ce", "Ce", "Ce", "Ce", "Ce", "Ce", "Ce", "Ce"], "positions_angstrom": [[-4.609, -1.049, 5.5], [-7.686, -5.4, 5.5], [-1.532, -1.049, 5.5], [-4.609, -5.4, 5.5], [-7.686, -1.049, 5.5], [-6.147, -4.551, 5.724], [-6.147, -0.199, 5.724], [-3.07, -4.551, 5.724], [-3.07, -0.199, 5.724], [-6.147, 4.153, 5.724], [-6.15, -3.229, 7.006], [-6.15, 1.123, 7.006], [-3.073, -3.229, 7.006], [-3.073, 1.123, 7.006], [-3.073, -7.581, 7.006], [-4.612, -2.166, 6.974], [-4.612, 2.186, 6.974], [-1.535, -2.166, 6.974], [-4.612, -6.517, 6.974], [-7.689, -2.166, 6.974], [-4.616, -1.088, 8.569], [-4.616, 3.264, 8.569], [-1.539, -1.088, 8.569], [-4.616, -5.44, 8.569], [-7.693, -1.088, 8.569], [-6.154, -4.352, 8.569], [-6.154, 0.0, 8.569], [-3.077, -4.352, 8.569], [-3.077, 0.0, 8.569], [0.0, 0.0, 8.569], [-6.156, -3.261, 10.117], [-6.155, 1.097, 10.079], [-3.078, -3.257, 10.107], [-3.075, 1.094, 10.124], [-3.076, -7.605, 10.09], [-4.615, -2.175, 10.1], [-4.612, 2.177, 10.097], [-1.539, -2.169, 10.092], [-4.614, -6.515, 10.111], [-7.697, -2.172, 10.1], [-4.62, -1.083, 11.629], [-7.687, -5.433, 11.635], [-1.53, -1.061, 11.616], [-4.614, -5.425, 11.667], [-7.704, -1.068, 11.629], [-6.155, -4.348, 11.695], [-6.157, -0.02, 11.602], [-3.079, -4.317, 11.682], [-3.082, 0.002, 11.695], [-3.067, -8.698, 11.628], [-6.167, -3.296, 13.239], [-6.155, 1.059, 13.068], [-3.072, -3.188, 13.221], [-3.093, 1.034, 13.293], [-3.059, -7.614, 13.134], [-4.661, -2.193, 13.157], [-4.634, 2.126, 13.132], [-1.486, -2.21, 13.104], [-4.61, -6.611, 13.158], [-7.69, -2.176, 13.155], [-6.28, -2.732, 15.644], [-9.494, -0.378, 15.167], [-9.078, -4.494, 15.148], [-6.162, -6.494, 15.62], [-12.157, -5.459, 15.304], [-6.023, 0.472, 15.287], [-4.573, -0.179, 17.604], [-8.938, 1.428, 17.339], [-7.49, -1.642, 17.858], [-5.713, -4.596, 17.669], [-10.59, -3.143, 17.641], [-8.936, -5.758, 17.669], [-5.132, -2.311, 19.931], [-9.747, -0.861, 19.931], [-8.208, -3.762, 19.931], [-6.67, -6.663, 19.931], [-11.286, -5.212, 19.931], [-6.67, 0.59, 19.931], [-4.362, -0.135, 22.242], [-8.978, 1.315, 22.242], [-7.439, -1.586, 22.242], [-5.901, -4.487, 22.242], [-10.516, -3.036, 22.242], [-8.978, -5.938, 22.242]]}, "work_of_adhesion_is_capped": "The calculated work to part is larger than the metal's own work of cohesion, so the work of adhesion is the latter. The work to part is the interface's, and a margin of under about 0.1 J/m² doesn't settle which would break first.", "notes_on_the_results": {"warnings": ["The first layer's atoms have moved sideways against one another by 0.8 Å in rms, so that layer has turned or rearranged under the rest of the film, and the results are for that structure. In PET-MAD this placing takes 2.89 J/m² to part, against a median of 2.89 for all 16.", "Relaxed from where they part, the two sides would give 3.38 J/m². The work to part is less, since a side lies lower when it's relaxed as it was first made.", "By PET-MAD's energies of known phases, these two would react, by 0.42 eV an atom. This is their contact before any new phase has grown."]}, "run_times": ["search of a film's placings with PET-MAD (84 atoms): 71 s on 16 vCPUs (AMD EPYC).", "r²SCAN+rVV10 relaxation of a slab, 4 runs (24 to 84 atoms): 749 to 5,060 s each on 16 vCPUs (AMD EPYC, Intel Xeon).", "r²SCAN+rVV10 relaxation of a slab, 2 runs (60 atoms): 52 to 106 s each on 16 vCPUs (AMD EPYC, Intel Xeon).", "r²SCAN+rVV10 levels of a slab (84 atoms): 637 s on 16 vCPUs (Intel Xeon)."]}